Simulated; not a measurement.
{"formula": "PtAl", "space_group": "P2_13", "property": "surface energy and work function", "of": {"face": "(1 1 1)", "terminations": ["Pt, with 3 Al at 0.87 Å beneath it as cut", "Al, with 3 Pt at 0.88 Å beneath it as cut"]}, "method": {"name": "r²SCAN on a slab", "program": "dft", "known_error": "In our r²SCAN tests, work functions were 0.2 eV too low on average and up to 0.7 (37 faces of 16 crystals), and five elements' mean surface energies within 21% of measurement; compounds' are untested."}, "notes": ["The surface stress is rough: in our test on one face of a metal, it went from 0.8 to 1.9 N/m with the mesh and the thickness.", "The cut breaks 29.1 Pt–Al (2.60 to 2.61 Å), 14.6 Al–Al (3.02 Å) and 14.6 Pt–Pt (3.02 Å) bonds per nm², for the two new faces together.", "The slab's two sides differ, so its energy and stress are their means, and any pair of numbers is in the order of the terminations.", "The slab is bare and stoichiometric. A learned potential (PET-OMat) chose its cut and starting positions, from which r²SCAN relaxed it, with its middle held. A reconstruction may have been missed, and no other thickness was tried.", "The values leave out spin–orbit coupling."], "caution": "The crystal's structure or ground state is in some doubt; see the notes after the results.", "values": {"mean_surface_energy_J_per_m2": 2.05, "work_function_eV": [4.72, 4.73], "mean_tensile_surface_stress_averaged_over_directions_N_per_m": 1.7, "outer_atoms_move_out_from_slab_middle_A": [{"Pt": -0.31}, {"Al": -0.21}]}, "structure": {"cell": {"a": 4.879}, "sites": [["Pt", "4a", 0.0951, 0.0951, 0.0951], ["Al", "4a", 0.4059, 0.4059, 0.4059]], "relaxed_in": "r²SCAN", "starting_structure": "a calculated one from the Materials Project", "slab": {"atoms": 32, "thickness_A": 11.3, "surface_cell": {"a": 6.9, "b": 6.9, "gamma": 60.0}}}, "ground_state": {"method": "r²SCAN", "program": "dft", "energy_above_hull_meV_per_atom": 0, "magnetic_order": "none"}, "notes_on_the_results": {"notes": ["Another cut of this face gives 2.09 J/m², as the mean of its two sides.", "The remaining notes are on the crystal's structure and ground state.", "Learned potentials relaxed some other structures of this formula and put them higher, and DFT didn't calculate them, so one may still be lower.", "Spin–orbit coupling takes the ground state's density of states at the Fermi level from 0.14 to 0.17 per eV per atom."]}, "run_times": {"this_property": ["The learned potential PET-OMat, first guess at the structure, which DFT may not use (8 atoms): 7 s on 4 vCPUs (AMD EPYC).", "The learned potential PET-OMat, screening and relaxations of candidate slabs, 3 runs (at most 112 atoms): from 35 s (1 face) to 1.7 min (8 faces) on 16 vCPUs (AMD EPYC), summing to 3.4 min.", "r²SCAN relaxation in a fixed cell, 5 runs (cell with vacuum): from 87 s (24 atoms, 48 k-points, 4 steps) to 2.2 min (32 atoms, 36 k-points, 4 steps) on 16 vCPUs, summing to 9.0 min.", "r²SCAN single point, 5 runs (cell with vacuum): from 21 s (32 atoms, 64 k-points) to 42 s (24 atoms, 96 k-points) on 16 vCPUs (AMD EPYC), summing to 2.5 min.", "r²SCAN single point, 3 runs (8 atoms): from 55 s (1,536 k-points) to 1.8 min (1,824 k-points) on 4 vCPUs, summing to 4.2 min.", "Together these used 4.3 vCPU-hours.", "These runs were for 5 cuts of its faces together."]}}